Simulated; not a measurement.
{"formula": "CaSe", "space_group": "Fm-3m", "property": "the electronic and static permittivities, Born charges and optical vibrations at Γ", "method": {"name": "the dielectric response, starting from the crystal as relaxed in r²SCAN", "program": "our DFT code", "run_in": "r²SCAN", "as_run": ["Our DFT code calculated the response to a field and the vibrations at Γ by perturbation theory in r²SCAN, for the relaxed crystal. The k-mesh may be coarse for the vibrations. It wasn't refined further, since a small error in their forces would change the static permittivity by under 4%."], "by_quantity": ["birefringence: r²SCAN, of the electrons alone, at long wavelengths; in size", "refractive index: r²SCAN, of the electrons alone, at long wavelengths"], "in_general": "Perturbation theory gives the electronic permittivity and, except in most magnets, the Born charges. Where it can't take the ground state's functional, another stands in. Harmonic vibrations give the ions' part. Against measurements, r²SCAN's electronic permittivity was typically 5% off (HSE06's 2%), at worst 31% high or 66% low, and the top frequency 3%. Across 120 crystals, r²SCAN's static permittivity was typically 4% off below 20, and 21% above. Our DFT code gives the electrons' response and force constants. A repeat uses VASP. Our own scripts take slopes where runs give only forces or Berry phases, impose symmetry and sum rules, find the modes, and apply Gonze and Lee's formulas."}, "notes": ["Our DFT code calculated the response to a field and the vibrations at Γ by perturbation theory in r²SCAN, for the relaxed crystal. The k-mesh may be coarse for the vibrations. It wasn't refined further, since a small error in their forces would change the static permittivity by under 4%."], "structure": {"cell": {"a": 5.935}, "sites": [["Ca", "4a", 0, 0, 0], ["Se", "4b", 0.5, 0.5, 0.5]], "relaxed_in": "r²SCAN", "starting_structure": "a measured one from the Crystallography Open Database"}, "values": {"electronic_permittivity": 5.08, "static_permittivity": 11.1, "refractive_index": 2.254, "birefringence": 0, "lowest_optical_vibration_at_Γ_in_cm⁻¹": 179, "highest_vibration_at_Γ_without_the_longitudinal_shift_in_cm⁻¹": 179, "highest_vibration_at_Γ_with_the_longitudinal_shift_in_cm⁻¹": 265}, "notes_on_the_results": {"notes": ["Electronic permittivity ε∞, with the ions held: 5.08. Well below the gap and above the vibrations, the mean gives a refractive index of 2.254.", "Born charges in e, as means over directions: Ca +2.33, Se −2.33.", "Static permittivity, with the ions free and the cell held: 11.1. The ions' part comes from the vibration at 179 cm⁻¹, whose kinetic energy is 66% Ca and 34% Se.", "Optical vibrations at Γ, without the longitudinal shift, in cm⁻¹: 179* (×3). Those marked * are infrared-active. With the field that a long polar wave brings, the highest frequency in any direction is 265 cm⁻¹."]}, "run_times": {"this_calculation": ["Our DFT code, r²SCAN DFPT Γ-point phonons, permittivity and Born charges with their ground state (2 atoms, 6×6×6 k-mesh, 6×6×6 k-mesh for the field's response in a reduced basis): 19 s on 4 vCPUs (Intel Xeon)."]}}